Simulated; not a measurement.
{"formula": "NaTlF2", "space_group": "P4/nmm", "property": "spin–orbit splittings at the band edges", "method": {"name": "r²SCAN with spin–orbit coupling", "program": "dft", "known_error": "In our tests on 11 semiconductors with no atom heavier than tellurium, r²SCAN's split-off energies were typically 5% under the measured ones (in Carrier and Wei, arXiv:cond-mat/0403409), while its gaps are usually too narrow, and its spin splittings have had only one test against measurement (Sakano et al., arXiv:1205.3005)."}, "notes": ["The bands, and so the gap, were made self-consistent with spin–orbit coupling, with no atom moved.", "The crystal has an inversion, which with time reversal keeps every level twofold, so no band's spins are split.", "Coordinates of k are in the reciprocal axes of the conventional cell.", "The remaining notes are on the crystal's structure and ground state.", "Without spin–orbit coupling, the gap in r²SCAN+rVV10 of a halide of Tl or Pb is typically about 10% too narrow.", "With spin–orbit coupling a gap in r²SCAN+rVV10 is usually too narrow, so it needn't be nearer the real one than the gap without."], "values": {"r²SCAN_gap_without_the_coupling_eV": 3.39, "r²SCAN_gap_with_the_coupling_eV": 3.25, "valence_top_at": "near k = (0.4, 0, 0)", "conduction_bottom_at": "Γ", "valence_spin_splitting_meV": 0, "valence_spin_splitting_coefficient_α_eV_Å": 0, "conduction_spin_splitting_meV": 0, "conduction_spin_splitting_coefficient_α_eV_Å": 0}, "structure": {"origin_choice": 2, "cell": {"a": 3.503, "c": 10.799}, "sites": [["Na", "2c", 0.25, 0.25, 0.0977], ["Tl", "2c", 0.25, 0.25, 0.6388], ["F", "2c", 0.25, 0.25, 0.295], ["F", "2c", 0.25, 0.25, 0.8911]], "relaxed_in": "r²SCAN+rVV10", "starting_structure": "a calculated one from the Alexandria database"}, "ground_state": {"method": "r²SCAN+rVV10", "program": "dft", "energy_above_hull_meV_per_atom": 62, "magnetic_order": "none"}, "notes_on_the_results": {"notes": ["Without the coupling, neither edge is a threefold level that lies clear of the other bands, so no split-off energy is given.", "The remaining notes are on the crystal's structure and ground state.", "The crystal's relaxation began in space group Pmn2_1 with 8 atoms in the primitive cell, and ended within 0.03 Å of the higher symmetry of space group P4/nmm."]}, "run_times": {"this_property": ["r²SCAN single point, 2 runs (8 atoms): 9 s (80 k-points) and 14 s (324 k-points) on 4 vCPUs (Intel Xeon).", "r²SCAN single point with band energies, 3 runs (8 atoms, 80 k-points): from 10 s (bands at 20 k-points) to 21 s (bands at 119 k-points) on 4 vCPUs (Intel Xeon), summing to 48 s.", "r²SCAN+SOC single point with band energies (8 atoms, 80 k-points, with a search for the band edges over many further k-points): 11 s on 16 vCPUs (Intel Xeon).", "Together these used 7.7 vCPU-minutes."]}}